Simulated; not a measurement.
{"material": "amorphous SiO₂/largely crystalline HfO₂ with an oxide layer of 50% Dy and 50% Nd", "family": "dipole layers between amorphous silica and largely crystalline hafnia", "design": {"dopant": "Dy", "codopant": "Nd", "share": 50}, "added_cations_1e14_per_cm2": {"Dy": 3.63, "Nd": 3.63}, "method": "Learned potentials made this structure. NEP89 quenched the two films, and PET-MAD relaxed them, and then, with every mass set to 25 u, melted the middle of the stack at 5000 K, held it at 3200 K for 4.5 ps, cooled it to 1400 K in 9 ps and then to 100 K, and relaxed it. r²SCAN in our DFT code at 500 eV (PAW, Γ point, dipole correction) then relaxed it for up to 12 steps, towards 0.12 eV/Å. Atoms tagged 0 stayed where the potentials put them, and those tagged 2 moved as one body. The undoped stacks' and crystalline oxides' values were calculated beforehand in our DFT code, with the same PAW files. A threshold shift is the vacuum step of a blank, which is the same stack with a layer of HfO₂, less this stack's. The learned potential is poor for open 4f shells, so it melted Y in place of Dy, and only the DFT relaxation tells the two apart. There Dy is trivalent, with its 4f electrons held in the core, so their levels are left out of the gap. The learned potential is poor for open 4f shells, so it melted La in place of Nd, and only the DFT relaxation tells the two apart. There Nd is trivalent, with its 4f electrons held in the core, so their levels are left out of the gap.", "check_against_measurements": "This method missed its check: for six elements, differences between mean shifts were 0.32 V off, where 0.25 was allowed and predicting no change gives 0.44. That supports a large change's direction, and not its size. The other quantities are unchecked. Measured with Dy alone, in other stacks: about −0.25 V from a 1 nm cap, of which an unknown share reached the interface (Van Elshocht et al., Journal of Vacuum Science and Technology B 27, 209, 2009). No measured shift was compared for Nd.", "limits": "There is no silicon channel, gate metal or fixed charge, and the layer was put at the interface by hand. The potentials have no explicit long-range electrostatics. PET-MAD's energies favour large dipoles more than r²SCAN's do, so it probably exaggerates differences between layers. The slab's free faces can set its gap. The melt's height is fixed by an assumed volume for each oxide, which the added thickness mostly repeats.", "note": "This is one small glass. Its step scatters from glass to glass by 0.6 to 1.2 V, depending on the layer, so only the mean of many is a prediction. A state's shares are as our DFT code divides it among the atoms, and another division would give other shares.", "caution": "Some of these results are doubtful; see the notes after them.", "zero_of_the_shifts": "The blank only adds HfO₂ to HfO₂, which should shift nothing, yet its vacuum step lies 0.26 ± 0.05 V from that of the stack with no layer, for an unknown cause. So the zero of these shifts is unsure by about that much, and those from the blank were mostly more negative than the measured ones.", "threshold_shift_of_all_cells_V": {"mean": -0.592, "standard_error": 0.069, "cells": 128, "mean_from_the_stack_with_no_layer": -0.327}, "r2SCAN": {"vacuum_step_hafnia_less_silica_eV": -1.316, "slab_gap_eV": 3.633, "highest_filled_state_shares": {"O": 0.96, "Si": 0.01, "Hf": 0.01, "Nd": 0.01, "Dy": 0.01}, "lowest_empty_state_shares": {"O": 0.4, "Si": 0.0, "Hf": 0.6, "Nd": 0.0, "Dy": 0.0}, "threshold_shift_V": -0.386, "largest_force_left_eV_per_angstrom": 0.087, "dopants": {"Dy": {"effective_coordination_number": 5.5, "oxygen_bond_angstrom": 2.286, "share_of_its_oxygens_on_Si": 0.5, "share_of_its_oxygens_on_Hf": 0.5}, "Nd": {"effective_coordination_number": 4.46, "oxygen_bond_angstrom": 2.324, "share_of_its_oxygens_on_Si": 0.82, "share_of_its_oxygens_on_Hf": 0.12}}, "Si_O_Si_bridges": 40, "oxygens_on_one_Si": 16, "O_O_bonds": 0}, "structure_from_the_learned_potentials": {"cell_angstrom": [10.5, 10.5, 29.0], "elements": "O O O O O Si Si Si Si O Si Si O O O O O O O O Si Si O O Si Si O O O O Si O O Si Si O O Si O O Si Si Si Si O Si O O O O O O Si Si O O O Si O O O O O Si O O O O O Si O O Hf O Hf Hf Hf Hf O O O O O O O O O O O Hf O O O O O O O O O O O O O O Hf Hf Hf O O O O O Hf Hf Hf O O O O O Hf Hf Hf Hf Hf Hf O Hf O Hf Hf O O O O O Hf Hf O O Hf O O O Nd O O O O O O O O O Nd Dy Dy Dy Nd O Dy O Nd O", "tags": "01101001111001001110010101100011110000111111101110000111000000000011100122111121112121122122212112121221121221212121121212212222112211112122211211111111111111111111", "positions_angstrom": [[1.5, 6.109, 8.465], [10.027, 1.882, 12.161], [8.328, 9.406, 11.303], [9.453, 1.032, 5.138], [1.344, 6.199, 13.36], [4.208, 8.184, 6.144], [9.647, 2.476, 5.933], [7.418, 7.14, 13.487], [9.74, 9.494, 10.542], [0.4, 9.869, 11.607], [7.751, 5.181, 9.266], [3.072, 6.487, 8.332], [7.533, 4.379, 7.835], [1.938, 1.681, 15.386], [8.498, 3.562, 5.52], [2.8, 2.696, 7.458], [2.039, 1.676, 9.608], [3.373, 6.177, 15.006], [6.484, 6.162, 9.605], [9.347, 2.106, 7.496], [7.524, 4.675, 6.248], [0.741, 4.733, 12.995], [7.769, 8.031, 7.577], [9.146, 2.986, 19.394], [6.704, 9.218, 7.607], [10.494, 6.817, 8.818], [7.627, 6.114, 12.207], [3.265, 4.152, 5.373], [8.193, 6.123, 5.864], [9.105, 8.671, 5.337], [0.306, 0.565, 12.738], [4.044, 2.422, 13.836], [9.472, 0.379, 9.588], [5.15, 6.21, 10.67], [9.963, 10.041, 5.65], [0.976, 9.902, 5.13], [5.645, 8.907, 6.422], [2.952, 1.328, 8.322], [3.532, 9.56, 10.388], [1.815, 3.624, 13.542], [7.082, 4.59, 11.906], [1.877, 6.748, 14.831], [7.026, 9.935, 12.192], [2.45, 2.174, 13.959], [10.307, 8.144, 9.782], [2.338, 2.895, 5.901], [5.862, 10.438, 11.133], [3.772, 6.384, 9.794], [7.843, 4.101, 10.509], [3.351, 7.867, 7.497], [0.69, 3.065, 5.769], [9.98, 10.101, 7.272], [4.397, 5.188, 6.011], [4.879, 10.134, 9.798], [5.864, 9.119, 8.974], [1.874, 0.985, 12.913], [5.934, 4.643, 5.808], [2.359, 10.478, 5.746], [3.961, 5.355, 7.58], [3.424, 9.337, 5.324], [2.252, 0.192, 7.378], [2.692, 1.472, 5.151], [4.458, 0.77, 8.586], [8.807, 7.499, 6.47], [10.143, 7.243, 7.333], [4.354, 6.725, 5.396], [9.84, 4.513, 13.806], [9.317, 5.744, 9.231], [7.137, 3.612, 13.161], [9.003, 0.622, 8.054], [7.481, 0.161, 7.624], [0.624, 4.589, 11.402], [4.007, 5.02, 23.441], [5.157, 3.27, 23.866], [8.113, 8.671, 19.737], [5.556, 3.49, 17.945], [0.496, 6.862, 18.037], [0.324, 10.099, 18.562], [10.407, 3.279, 23.87], [1.586, 10.202, 20.235], [4.262, 6.799, 20.097], [4.277, 0.356, 16.708], [2.715, 3.277, 23.816], [1.18, 1.559, 18.374], [5.478, 5.021, 22.052], [9.33, 7.427, 16.93], [4.384, 5.23, 18.079], [5.476, 8.522, 22.049], [10.404, 10.278, 23.864], [5.649, 10.132, 17.873], [7.962, 10.277, 23.815], [8.004, 8.526, 21.858], [5.478, 1.524, 22.047], [6.374, 1.592, 18.311], [2.712, 10.274, 23.812], [9.771, 5.382, 18.808], [9.636, 3.586, 16.495], [2.756, 1.529, 21.857], [8.966, 0.087, 19.107], [2.754, 8.528, 21.852], [6.724, 3.359, 20.216], [5.154, 10.273, 23.862], [5.152, 6.771, 23.864], [6.936, 5.054, 18.123], [5.6, 6.777, 18.619], [1.342, 10.279, 22.339], [2.735, 1.538, 19.739], [8.005, 5.025, 21.86], [10.403, 6.775, 23.866], [8.848, 7.54, 14.17], [7.96, 6.779, 23.815], [6.93, 8.397, 18.187], [6.596, 3.273, 22.34], [7.728, 1.547, 19.762], [1.346, 3.279, 22.341], [4.013, 10.448, 19.463], [7.125, 6.744, 20.166], [8.007, 1.528, 21.859], [9.997, 8.268, 19.303], [7.964, 3.276, 23.817], [2.915, 5.02, 19.629], [4.005, 8.522, 23.438], [9.255, 8.526, 23.443], [8.122, 4.853, 19.744], [6.592, 6.773, 22.34], [9.258, 5.025, 23.444], [2.711, 6.778, 23.808], [4.01, 1.523, 23.44], [1.701, 6.757, 20.009], [0.209, 3.46, 18.137], [6.593, 10.274, 22.34], [0.227, 8.528, 22.053], [6.768, 10.22, 20.235], [3.958, 3.018, 19.174], [1.623, 4.939, 18.094], [1.841, 8.353, 14.635], [9.259, 1.528, 23.444], [3.093, 8.544, 19.651], [0.228, 1.532, 22.053], [2.756, 5.023, 21.855], [1.341, 6.777, 22.337], [0.836, 6.275, 15.996], [5.623, 3.203, 16.03], [0.226, 5.027, 22.051], [4.864, 4.682, 14.287], [6.76, 6.213, 14.666], [6.725, 8.58, 13.092], [4.452, 8.338, 18.06], [5.47, 4.772, 11.496], [1.617, 3.365, 20.239], [3.963, 10.006, 14.163], [9.973, 0.179, 14.061], [4.901, 7.211, 11.874], [6.942, 10.301, 16.224], [8.858, 2.388, 14.244], [9.08, 5.742, 15.594], [8.88, 9.245, 15.618], [2.366, 10.1, 15.846], [0.245, 2.853, 10.145], [1.789, 8.606, 18.04], [5.413, 0.894, 14.832], [0.095, 10.103, 16.64], [3.242, 8.739, 12.487], [7.203, 0.61, 13.297]]}, "structure_after_r2SCAN": {"cell_angstrom": [10.5, 10.5, 29.0], "elements": "O O O O O Si Si Si Si O Si Si O O O O O O O O Si Si O O Si Si O O O O Si O O Si Si O O Si O O Si Si Si Si O Si O O O O O O Si Si O O O Si O O O O O Si O O O O O Si O O Hf O Hf Hf Hf Hf O O O O O O O O O O O Hf O O O O O O O O O O O O O O Hf Hf Hf O O O O O Hf Hf Hf O O O O O Hf Hf Hf Hf Hf Hf O Hf O Hf Hf O O O O O Hf Hf O O Hf O O O Nd O O O O O O O O O Nd Dy Dy Dy Nd O Dy O Nd O", "tags": "01101001111001001110010101100011110000111111101110000111000000000011100122111121112121122122212112121221121221212121121212212222112211112122211211111111111111111111", "positions_angstrom": [[1.5, 6.109, 8.465], [10.191, 2.017, 11.982], [8.327, 9.356, 11.116], [9.453, 1.032, 5.138], [1.383, 6.35, 12.987], [4.208, 8.184, 6.144], [9.647, 2.476, 5.933], [7.579, 7.211, 13.394], [9.791, 9.517, 10.48], [0.434, 9.938, 11.532], [7.791, 5.199, 9.224], [3.072, 6.487, 8.332], [7.533, 4.379, 7.835], [2.247, 1.938, 15.19], [8.498, 3.562, 5.52], [2.8, 2.696, 7.458], [2.034, 1.679, 9.595], [3.545, 6.439, 14.456], [6.523, 6.177, 9.512], [9.347, 2.106, 7.496], [7.524, 4.675, 6.248], [0.79, 4.86, 12.693], [7.769, 8.031, 7.577], [9.686, 3.128, 18.944], [6.704, 9.218, 7.607], [10.518, 6.824, 8.814], [7.739, 6.17, 12.116], [3.265, 4.152, 5.373], [8.193, 6.123, 5.864], [9.105, 8.671, 5.337], [0.451, 0.694, 12.576], [4.189, 2.669, 13.504], [9.511, 0.433, 9.57], [5.23, 6.262, 10.58], [9.963, 10.041, 5.65], [0.976, 9.902, 5.13], [5.645, 8.907, 6.422], [2.952, 1.328, 8.322], [3.469, 9.51, 10.252], [1.883, 3.772, 13.254], [7.176, 4.654, 11.836], [2.015, 6.931, 14.39], [7.094, 9.948, 12.048], [2.606, 2.387, 13.702], [10.356, 8.166, 9.745], [2.338, 2.895, 5.901], [5.788, 10.348, 11.108], [3.798, 6.379, 9.791], [7.887, 4.111, 10.452], [3.351, 7.867, 7.497], [0.69, 3.065, 5.769], [9.98, 10.101, 7.272], [4.397, 5.188, 6.011], [4.84, 10.094, 9.742], [5.851, 9.089, 8.952], [2.016, 1.09, 12.793], [5.934, 4.643, 5.808], [2.359, 10.478, 5.746], [3.961, 5.355, 7.58], [3.424, 9.337, 5.324], [2.252, 0.192, 7.378], [2.692, 1.472, 5.151], [4.458, 0.77, 8.586], [8.807, 7.499, 6.47], [10.143, 7.243, 7.333], [4.354, 6.725, 5.396], [9.922, 4.644, 13.561], [9.335, 5.753, 9.187], [7.21, 3.672, 13.084], [9.003, 0.622, 8.054], [7.481, 0.161, 7.624], [0.648, 4.682, 11.109], [4.554, 5.184, 22.918], [5.704, 3.433, 23.343], [8.603, 8.814, 19.181], [6.082, 3.653, 17.52], [0.958, 7.047, 17.626], [0.803, 10.265, 18.128], [10.954, 3.442, 23.347], [2.132, 10.367, 19.747], [4.788, 6.953, 19.555], [4.618, 0.612, 16.372], [3.262, 3.44, 23.294], [1.693, 1.678, 17.915], [6.024, 5.184, 21.529], [9.666, 7.576, 16.73], [4.918, 5.388, 17.543], [6.023, 8.686, 21.527], [10.95, 10.441, 23.342], [6.071, 10.342, 17.398], [8.508, 10.44, 23.292], [8.55, 8.689, 21.335], [6.025, 1.687, 21.524], [6.869, 1.764, 17.853], [3.259, 10.437, 23.29], [10.317, 5.48, 18.315], [9.992, 3.627, 16.135], [3.303, 1.692, 21.335], [9.411, 0.229, 18.514], [3.301, 8.691, 21.33], [7.248, 3.544, 19.682], [5.701, 10.436, 23.34], [5.698, 6.934, 23.342], [7.528, 5.209, 17.536], [6.097, 6.964, 18.054], [1.889, 10.442, 21.817], [3.276, 1.685, 19.23], [8.552, 5.188, 21.337], [10.95, 6.938, 23.343], [9.032, 7.59, 14.027], [8.507, 6.942, 23.293], [7.389, 8.61, 17.632], [7.142, 3.436, 21.817], [8.258, 1.698, 19.249], [1.892, 3.442, 21.819], [4.555, 10.594, 19.062], [7.63, 6.9, 19.611], [8.554, 1.692, 21.336], [10.535, 8.466, 18.949], [8.511, 3.44, 23.294], [3.437, 5.168, 19.098], [4.552, 8.685, 22.915], [9.802, 8.689, 22.92], [8.649, 5.006, 19.224], [7.138, 6.936, 21.818], [9.805, 5.188, 22.921], [3.258, 6.941, 23.286], [4.557, 1.686, 22.918], [2.213, 6.91, 19.52], [0.745, 3.574, 17.65], [7.14, 10.437, 21.817], [0.773, 8.691, 21.53], [7.302, 10.371, 19.736], [4.491, 3.21, 18.741], [2.161, 5.078, 17.575], [2.001, 8.546, 14.228], [9.806, 1.691, 22.922], [3.602, 8.703, 19.149], [0.775, 1.695, 21.531], [3.303, 5.186, 21.333], [1.887, 6.94, 21.814], [1.075, 6.428, 15.62], [5.964, 3.304, 15.637], [0.773, 5.19, 21.528], [5.04, 4.824, 14.077], [6.922, 6.297, 14.585], [6.884, 8.666, 13.075], [4.916, 8.513, 17.55], [5.548, 4.862, 11.481], [2.136, 3.521, 19.719], [4.251, 10.219, 13.891], [10.087, 0.383, 13.897], [5.154, 7.349, 11.714], [7.294, 10.597, 15.776], [9.033, 2.528, 14.038], [9.272, 5.827, 15.476], [9.157, 9.378, 15.364], [2.712, 10.299, 15.471], [0.238, 2.888, 9.963], [2.279, 8.777, 17.565], [5.67, 1.196, 14.429], [0.501, 10.159, 16.245], [3.552, 8.793, 12.376], [7.373, 0.739, 12.962]]}, "notes_on_the_results": {"known_limit": "Where our DFT code holds a lanthanide's 4f shell in the core, it uses pslibrary's PAW files with an added f projector. That projector was set by agreement with VASP, so a repeat in VASP isn't wholly independent. "}, "run_times": ["melt and quench of 2 cells with the learned potential PET-MAD, 64 runs (164 atoms): 3,372 to 6,911 s each on 4 vCPUs (AMD EPYC).", "r²SCAN relaxation in our DFT code, 128 runs (164 atoms): 130 to 1,704 s each on 16 vCPUs (AMD EPYC, Intel Xeon).", "HSE06 single point in our DFT code, 4 runs (164 atoms): 450 to 790 s each on 16 vCPUs (AMD EPYC)."]}